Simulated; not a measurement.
{"material": "amorphous GeO₂ on monolayer WS₂", "family": "amorphous insulators on monolayer channels", "design": {"channel": "WS2", "host": "Ge", "guest": null, "share": 0.3, "nitrogen": 0}, "what": "one periodic stack of amorphous GeO₂ and monolayer WS₂, with two interfaces", "formula": "W12Ge42H8O88S24", "method": "A stack is periodic, with one perfect trigonal prismatic sheet of 12 formula units between the two faces of a film of the insulator. The film was melted and quenched alone by the learned potential PET-MAD, with every mass set to 25 u, and four hydrogens on each face, which extra anions balance (two H₂O in an oxide). Restraints kept it within 21 Å, the anions apart, and each hydrogen on an anion near its face. That potential, with D3's dispersion, laid the sheet on the film and set the stack's height. Then r²SCAN+rVV10 relaxed its atoms for up to about eight steps at Γ, and r²SCAN at one other k-point lined up the sheet and the film's middle by the potentials at their atoms. The insulator's edges are medians over 6 cells of the glass alone, which PET-MAD quenched and r²SCAN relaxed. They are from PBE0 with 1/ε∞ of exact exchange, in one snapshot of PET-MAD's zero-point and 300 K vibrations. The sheet is cut from the 2H crystal, as r²SCAN+rVV10 relaxes that. Its edges are the free sheet's in HSE06, each moved as spin–orbit coupling moves r²SCAN's. The code is our DFT code, but for the crystal, the spin–orbit shifts and the glass's ε∞, which are VASP's.", "check_against_measurements": {"summary": "This method failed its check, against 20 barriers for holes by photoemission on MoS₂ and WS₂ of one or more layers. A change of insulator was 1.31 eV off (root mean square), where 0.5 was allowed and predicting no change gives 1.28. The values were 1.0 eV off, and the worst, one each of TiO₂ and ZnO, 2.5 eV. Three changes of channel on silica were 0.95 eV off, against 0.57. Six conduction edges by internal photoemission were from 0.4 eV too low to 1.4 eV too high. These figures are from before hydrogen was tethered to the anions in the melt. The channel's gap, which the barrier for electrons subtracts, is unchecked, as are the density, the permittivity and the bonds.", "properties": {}}, "caveats": ["The barriers rest on the dipoles of the film's faces, which the potential and the assumed amount of hydrogen set, and the standard errors leave that out. The potential feels no long-range field, and nothing keeps a film unpolarised. So a stack's barriers are for the film's middle, between faces whose own can differ by 2 eV. An insulator that is grown on a sheet may meet it quite differently, and its screening of the sheet's gap isn't included.", "A stack has a gap if r²SCAN gives it over 0.3 eV at its one k-point. The others are averaged in, and the mean is unsound if they are the majority.", "By our own rule, a cell is partly crystallised if its cations' strongest Bragg peak is over half a perfect crystal's. Glassy ones have 0.15 to 0.4 of it, and some lie between.", "The hybrid's gaps of these glasses can miss those of real films by about 2 eV either way. Silica's is 9.9 eV against a measured 8.9 (Afanas'ev and Stesmans, 2000).", "The quick quench leaves defects in some films, such as molecules of water, or silicon with under four anions."], "this_stack": {"electron_barrier_ev": 0.412, "hole_barrier_ev": 4.143, "r2scan_gap_at_one_k_point_ev": 1.993}, "mean_of_all_stacks": {"electron_barrier_ev": 0.341, "hole_barrier_ev": 4.214, "percent_with_a_gap": 100.0}, "partly_crystallised": false, "strongest_bragg_peak_of_the_cations": 0.238, "closest_pair_across_without_hydrogen": {"atoms": "S–O", "angstrom": 2.86}, "hydrogens_on_no_anion": 0, "quench_ps": 15.0, "structure_from_learned_potential": {"lattice_angstrom": [[10.97, 0.0, 0.0], [-5.485, 9.5, 0.0], [0.0, 0.0, 28.023]], "sites_fractional": [["W", 0.162, 0.6872, 0.0617], ["S", 0.8298, 0.3546, 0.0054], ["S", 0.8288, 0.3534, 0.1169], ["W", 0.3293, 0.0203, 0.0609], ["S", 0.9958, 0.688, 0.0064], ["S", 0.9949, 0.6869, 0.1175], ["W", 0.1608, 0.1856, 0.0602], ["S", 0.8301, 0.8536, 0.0054], ["S", 0.8278, 0.8534, 0.1169], ["W", 0.3291, 0.5198, 0.0605], ["S", 0.995, 0.1875, 0.0047], ["S", 0.9957, 0.1865, 0.1165], ["W", 0.4962, 0.8547, 0.0606], ["S", 0.1619, 0.5212, 0.0058], ["S", 0.163, 0.5196, 0.1169], ["W", 0.4954, 0.3532, 0.0604], ["S", 0.1617, 0.0184, 0.0051], ["S", 0.1628, 0.0212, 0.1168], ["W", 0.6627, 0.687, 0.0607], ["S", 0.3283, 0.353, 0.0046], ["S", 0.3274, 0.351, 0.1152], ["W", 0.8293, 0.0204, 0.0608], ["S", 0.4962, 0.6873, 0.0051], ["S", 0.4964, 0.6885, 0.1156], ["W", 0.6627, 0.1867, 0.0608], ["S", 0.3278, 0.8526, 0.0054], ["S", 0.3297, 0.8544, 0.1168], ["W", 0.8289, 0.5202, 0.0614], ["S", 0.4961, 0.1868, 0.0048], ["S", 0.496, 0.1879, 0.1164], ["W", 0.9956, 0.8539, 0.0617], ["S", 0.6632, 0.5202, 0.0052], ["S", 0.6609, 0.5199, 0.1166], ["W", 0.9952, 0.3528, 0.0611], ["S", 0.6631, 0.0207, 0.0047], ["S", 0.6627, 0.0206, 0.1166], ["O", 0.6229, 0.8425, 0.6209], ["O", 0.6115, 0.6553, 0.4546], ["O", 0.4103, 0.4847, 0.3966], ["Ge", 0.7614, 0.3571, 0.6632], ["O", 0.8125, 0.4979, 0.6237], ["Ge", 0.528, 0.3099, 0.5182], ["Ge", 0.8408, 0.0933, 0.2888], ["O", 0.5752, 0.2721, 0.6668], ["Ge", 0.9016, 0.6794, 0.6337], ["Ge", 0.4974, 0.2763, 0.7213], ["Ge", 0.9637, 0.6014, 0.4311], ["O", 0.8046, 0.4516, 0.3088], ["O", 0.3906, 0.8599, 0.8016], ["O", 0.0621, 0.5621, 0.8174], ["O", 0.2293, 0.6779, 0.5084], ["O", 0.2574, 0.7257, 0.8928], ["O", 0.9196, 0.0498, 0.6404], ["O", 0.5493, 0.7997, 0.8689], ["Ge", 0.0972, 0.5738, 0.8792], ["Ge", 0.8003, 0.3056, 0.5004], ["O", 0.4816, 0.8643, 0.7033], ["Ge", 0.8129, 0.597, 0.3392], ["O", 0.1141, 0.1991, 0.571], ["O", 0.8689, 0.1377, 0.7227], ["Ge", 0.5652, 0.0495, 0.3296], ["O", 0.53, 0.391, 0.256], ["Ge", 0.6708, 0.5469, 0.7887], ["O", 0.1163, 0.345, 0.6692], ["O", 0.1031, 0.7695, 0.4438], ["O", 0.5612, 0.4799, 0.5284], ["O", 0.4521, 0.6226, 0.2833], ["O", 0.8178, 0.2397, 0.808], ["O", 0.7064, 0.1691, 0.4582], ["O", 0.8078, 0.7225, 0.7838], ["O", 0.2343, 0.6342, 0.7354], ["O", 0.3132, 0.1838, 0.722], ["O", 0.4127, 0.5207, 0.9095], ["O", 0.5613, 0.202, 0.7637], ["O", 0.5726, 0.4567, 0.7375], ["O", 0.5455, 0.1485, 0.2836], ["O", 0.0105, 0.5505, 0.3786], ["Ge", 0.9352, 0.2005, 0.7788], ["Ge", 0.856, 0.8063, 0.7281], ["O", 0.8266, 0.253, 0.6393], ["O", 0.2271, 0.0332, 0.6206], ["Ge", 0.5832, 0.6268, 0.3935], ["O", 0.3494, 0.8392, 0.5901], ["Ge", 0.5524, 0.7674, 0.6769], ["O", 0.0185, 0.9658, 0.7279], ["O", 0.1896, 0.0298, 0.8082], ["O", 0.1505, 0.2851, 0.2224], ["O", 0.3037, 0.4239, 0.4895], ["Ge", 0.3413, 0.8181, 0.7424], ["O", 0.2657, 0.3477, 0.3187], ["O", 0.7174, 0.697, 0.9085], ["Ge", 0.9412, 0.2048, 0.6661], ["Ge", 0.4499, 0.2344, 0.2882], ["O", 0.2374, 0.536, 0.5942], ["O", 0.3695, 0.1901, 0.5445], ["Ge", 0.3453, 0.3222, 0.3692], ["O", 0.6718, 0.2983, 0.5397], ["O", 0.5071, 0.2548, 0.4575], ["O", 0.2275, 0.2579, 0.8647], ["O", 0.4668, 0.8824, 0.304], ["Ge", 0.1677, 0.2166, 0.2763], ["O", 0.9845, 0.9072, 0.2218], ["O", 0.8294, 0.9853, 0.5463], ["Ge", 0.7998, 0.9118, 0.6037], ["Ge", 0.5282, 0.1087, 0.4434], ["O", 0.1085, 0.386, 0.4132], ["O", 0.4733, 0.0043, 0.8876], ["O", 0.6395, 0.5691, 0.3429], ["Ge", 0.8397, 0.8162, 0.2598], ["O", 0.8289, 0.3957, 0.7226], ["O", 0.077, 0.7359, 0.6207], ["Ge", 0.7397, 0.3195, 0.7767], ["O", 0.976, 0.515, 0.2285], ["O", 0.8817, 0.688, 0.6949], ["O", 0.5503, 0.548, 0.8279], ["O", 0.4941, 0.0533, 0.3843], ["Ge", 0.2631, 0.4289, 0.8734], ["O", 0.8423, 0.2284, 0.2537], ["Ge", 0.9717, 0.1521, 0.5326], ["Ge", 0.1267, 0.4918, 0.3647], ["O", 0.0495, 0.4029, 0.3114], ["Ge", 0.9133, 0.4015, 0.2775], ["Ge", 0.1775, 0.3046, 0.4491], ["O", 0.0347, 0.1604, 0.4752], ["O", 0.7576, 0.9192, 0.2667], ["O", 0.4168, 0.5039, 0.1998], ["O", 0.4595, 0.268, 0.3497], ["O", 0.3462, 0.3431, 0.6248], ["O", 0.9033, 0.7577, 0.3076], ["O", 0.9197, 0.2802, 0.5338], ["O", 0.893, 0.4778, 0.4765], ["Ge", 0.2786, 0.4543, 0.64], ["O", 0.2859, 0.6452, 0.3571], ["Ge", 0.1733, 0.5228, 0.7839], ["O", 0.307, 0.5447, 0.8238], ["Ge", 0.5324, 0.5501, 0.2492], ["O", 0.8346, 0.625, 0.4017], ["O", 0.0201, 0.9788, 0.8923], ["O", 0.7033, 0.8072, 0.7106], ["Ge", 0.4139, 0.8395, 0.8616], ["Ge", 0.5614, 0.6486, 0.8776], ["O", 0.2439, 0.8977, 0.7258], ["O", 0.2313, 0.2104, 0.4122], ["O", 0.0043, 0.109, 0.3024], ["O", 0.4051, 0.9571, 0.4739], ["Ge", 0.212, 0.8822, 0.5921], ["O", 0.478, 0.6877, 0.5358], ["O", 0.113, 0.4268, 0.8971], ["Ge", 0.1925, 0.0163, 0.7457], ["O", 0.1671, 0.8945, 0.5329], ["O", 0.2712, 0.1333, 0.2701], ["O", 0.1019, 0.3463, 0.7705], ["O", 0.7458, 0.4519, 0.8135], ["O", 0.9537, 0.0823, 0.8151], ["Ge", 0.4472, 0.7286, 0.3282], ["Ge", 0.0999, 0.0915, 0.8436], ["O", 0.7044, 0.6672, 0.2314], ["O", 0.9563, 0.571, 0.9082], ["O", 0.4218, 0.588, 0.673], ["Ge", 0.4803, 0.5608, 0.4985], ["Ge", 0.2316, 0.8307, 0.4881], ["O", 0.7417, 0.095, 0.3378], ["Ge", 0.3281, 0.6871, 0.5591], ["Ge", 0.2612, 0.1893, 0.5901], ["O", 0.8386, 0.7746, 0.6023], ["O", 0.5805, 0.7742, 0.3707], ["H", 0.3979, 0.5794, 0.1937], ["H", 0.2438, 0.3575, 0.2113], ["H", 0.021, 0.482, 0.2065], ["H", 0.0659, 0.9074, 0.235], ["H", 0.8844, 0.5568, 0.8851], ["H", 0.0858, 0.9937, 0.9176], ["H", 0.4715, 0.996, 0.922], ["H", 0.7935, 0.7894, 0.8996]]}, "structure_after_r2scan": {"lattice_angstrom": [[10.97, 0.0, 0.0], [-5.485, 9.5, 0.0], [0.0, 0.0, 28.023]], "sites_fractional": [["W", 0.107, 0.7014, 0.0583], ["S", 0.7738, 0.367, 0.0018], ["S", 0.7743, 0.3675, 0.114], ["W", 0.2746, 0.0343, 0.0583], ["S", 0.941, 0.702, 0.0022], ["S", 0.9401, 0.7002, 0.1145], ["W", 0.1059, 0.2, 0.0575], ["S", 0.7744, 0.8678, 0.0023], ["S", 0.7736, 0.8671, 0.1144], ["W", 0.2738, 0.5336, 0.0575], ["S", 0.9393, 0.2, 0.0016], ["S", 0.9406, 0.2006, 0.1141], ["W", 0.4401, 0.8675, 0.0581], ["S", 0.1074, 0.535, 0.0024], ["S", 0.1072, 0.5334, 0.1138], ["W", 0.4405, 0.3671, 0.0577], ["S", 0.1075, 0.0329, 0.0024], ["S", 0.1075, 0.0348, 0.114], ["W", 0.6078, 0.7004, 0.0579], ["S", 0.2729, 0.3661, 0.0016], ["S", 0.2718, 0.3652, 0.1128], ["W", 0.774, 0.034, 0.0582], ["S", 0.4412, 0.7014, 0.002], ["S", 0.4404, 0.7004, 0.1136], ["W", 0.6073, 0.2011, 0.0581], ["S", 0.2736, 0.8677, 0.0021], ["S", 0.274, 0.8676, 0.1144], ["W", 0.7747, 0.5342, 0.0578], ["S", 0.4405, 0.2003, 0.0019], ["S", 0.441, 0.2015, 0.1142], ["W", 0.9403, 0.8669, 0.0585], ["S", 0.6075, 0.5335, 0.002], ["S", 0.6084, 0.5333, 0.1135], ["W", 0.9401, 0.3667, 0.0578], ["S", 0.6072, 0.034, 0.0023], ["S", 0.6071, 0.0343, 0.1141], ["O", 0.6409, 0.8389, 0.6232], ["O", 0.6225, 0.6633, 0.4561], ["O", 0.425, 0.4815, 0.4005], ["Ge", 0.7812, 0.3537, 0.6643], ["O", 0.8329, 0.4948, 0.6248], ["Ge", 0.5418, 0.3065, 0.518], ["Ge", 0.8488, 0.0874, 0.2908], ["O", 0.5951, 0.2687, 0.6669], ["Ge", 0.9205, 0.6761, 0.6347], ["Ge", 0.5169, 0.2736, 0.7213], ["Ge", 0.9782, 0.5949, 0.4316], ["O", 0.8098, 0.4407, 0.3129], ["O", 0.3932, 0.849, 0.8024], ["O", 0.0747, 0.5555, 0.8182], ["O", 0.2462, 0.6748, 0.5103], ["O", 0.2712, 0.7216, 0.8933], ["O", 0.9382, 0.045, 0.6423], ["O", 0.5646, 0.7976, 0.8686], ["Ge", 0.1109, 0.5694, 0.8802], ["Ge", 0.8125, 0.3001, 0.5009], ["O", 0.4995, 0.858, 0.706], ["Ge", 0.8215, 0.5912, 0.3403], ["O", 0.1285, 0.1996, 0.5738], ["O", 0.885, 0.1331, 0.7239], ["Ge", 0.5718, 0.0438, 0.3298], ["O", 0.5415, 0.3902, 0.2567], ["Ge", 0.6892, 0.5444, 0.7889], ["O", 0.1349, 0.3403, 0.6709], ["O", 0.1169, 0.7629, 0.4454], ["O", 0.5789, 0.4782, 0.5266], ["O", 0.4614, 0.6162, 0.2827], ["O", 0.8335, 0.2345, 0.8091], ["O", 0.7188, 0.1629, 0.4589], ["O", 0.8306, 0.7187, 0.7847], ["O", 0.2451, 0.6275, 0.7352], ["O", 0.3327, 0.1816, 0.7205], ["O", 0.4319, 0.5171, 0.9086], ["O", 0.5785, 0.1974, 0.7638], ["O", 0.5944, 0.4543, 0.737], ["O", 0.5517, 0.1435, 0.2843], ["O", 0.0264, 0.5433, 0.3801], ["Ge", 0.9517, 0.1962, 0.7801], ["Ge", 0.8767, 0.8035, 0.7294], ["O", 0.8469, 0.2499, 0.6401], ["O", 0.245, 0.0334, 0.6211], ["Ge", 0.5942, 0.6283, 0.3951], ["O", 0.368, 0.8399, 0.5913], ["Ge", 0.5707, 0.7628, 0.6791], ["O", 0.038, 0.9639, 0.7276], ["O", 0.2125, 0.032, 0.807], ["O", 0.1569, 0.2881, 0.227], ["O", 0.3162, 0.4241, 0.4927], ["Ge", 0.3538, 0.8109, 0.7428], ["O", 0.2702, 0.3457, 0.3243], ["O", 0.737, 0.6922, 0.9047], ["Ge", 0.9597, 0.2006, 0.6679], ["Ge", 0.461, 0.2345, 0.2892], ["O", 0.2523, 0.5362, 0.5973], ["O", 0.3818, 0.1895, 0.5441], ["Ge", 0.3601, 0.3206, 0.3718], ["O", 0.6843, 0.2938, 0.5403], ["O", 0.5215, 0.2505, 0.4576], ["O", 0.2438, 0.2542, 0.8646], ["O", 0.4718, 0.8767, 0.3044], ["Ge", 0.176, 0.2179, 0.2799], ["O", 0.9914, 0.9086, 0.223], ["O", 0.8455, 0.982, 0.5486], ["Ge", 0.8173, 0.9077, 0.6058], ["Ge", 0.5409, 0.1034, 0.4437], ["O", 0.1227, 0.3803, 0.4153], ["O", 0.4885, 0.0026, 0.8853], ["O", 0.6511, 0.5693, 0.3455], ["Ge", 0.8483, 0.8109, 0.2606], ["O", 0.8477, 0.3917, 0.7238], ["O", 0.096, 0.7345, 0.6214], ["Ge", 0.7564, 0.3153, 0.7779], ["O", 0.9796, 0.5135, 0.2328], ["O", 0.9023, 0.6854, 0.6958], ["O", 0.5656, 0.551, 0.8249], ["O", 0.5019, 0.0481, 0.385], ["Ge", 0.2791, 0.4254, 0.874], ["O", 0.8472, 0.2209, 0.2555], ["Ge", 0.9864, 0.1491, 0.5346], ["Ge", 0.1395, 0.4808, 0.3651], ["O", 0.0538, 0.3907, 0.3131], ["Ge", 0.9185, 0.3934, 0.2798], ["Ge", 0.1942, 0.3023, 0.4516], ["O", 0.0525, 0.1566, 0.478], ["O", 0.7655, 0.9125, 0.2696], ["O", 0.4251, 0.4978, 0.1979], ["O", 0.4753, 0.27, 0.3507], ["O", 0.365, 0.3434, 0.6249], ["O", 0.9126, 0.7487, 0.3074], ["O", 0.9317, 0.2749, 0.5345], ["O", 0.9051, 0.4725, 0.4776], ["Ge", 0.2959, 0.4521, 0.6417], ["O", 0.297, 0.6353, 0.357], ["Ge", 0.1873, 0.5184, 0.7848], ["O", 0.3218, 0.5417, 0.8243], ["Ge", 0.5415, 0.5471, 0.2467], ["O", 0.8501, 0.6202, 0.4026], ["O", 0.0369, 0.965, 0.889], ["O", 0.7216, 0.8003, 0.7122], ["Ge", 0.4268, 0.8344, 0.8622], ["Ge", 0.5783, 0.6469, 0.8765], ["O", 0.2634, 0.8963, 0.7241], ["O", 0.2511, 0.2088, 0.4159], ["O", 0.0125, 0.1056, 0.3053], ["O", 0.4195, 0.9533, 0.4755], ["Ge", 0.23, 0.8819, 0.5931], ["O", 0.4937, 0.6833, 0.5394], ["O", 0.1293, 0.4232, 0.8975], ["Ge", 0.2126, 0.0148, 0.7449], ["O", 0.1827, 0.8913, 0.5341], ["O", 0.2807, 0.1364, 0.2736], ["O", 0.1176, 0.3419, 0.7711], ["O", 0.7602, 0.4468, 0.8145], ["O", 0.9713, 0.0766, 0.8149], ["Ge", 0.457, 0.7231, 0.3272], ["Ge", 0.1189, 0.0875, 0.8433], ["O", 0.7147, 0.664, 0.231], ["O", 0.9698, 0.567, 0.9089], ["O", 0.4402, 0.5837, 0.6746], ["Ge", 0.4944, 0.5601, 0.4996], ["Ge", 0.2459, 0.826, 0.4893], ["O", 0.7473, 0.0884, 0.3394], ["Ge", 0.3442, 0.6855, 0.5613], ["Ge", 0.2768, 0.1888, 0.5909], ["O", 0.8573, 0.7714, 0.6033], ["O", 0.5886, 0.772, 0.3706], ["H", 0.4089, 0.5741, 0.1893], ["H", 0.2487, 0.3528, 0.2127], ["H", 0.0184, 0.4832, 0.2075], ["H", 0.0683, 0.8923, 0.2299], ["H", 0.8956, 0.5485, 0.8862], ["H", 0.0941, 0.9842, 0.9173], ["H", 0.5517, 0.0209, 0.9118], ["H", 0.8127, 0.7865, 0.8973]]}, "definitions": "The barrier for holes is the channel's valence edge less the insulator's, and that for electrons is the insulator's conduction edge less the channel's. By our own rule, the glass's valence edge passes over one filled level for every 20 anions, which in oxides usually puts it 0.2 to 0.7 eV under the highest, and with nitrogen can put it further. Its conduction edge passes over up to as many empty levels that are spread over fewer than ten atoms.", "run_times": ["r²SCAN and HSE06 on the channel in our DFT code, 2 runs (3 to 12 atoms): 22 to 28 s each on 16 vCPUs (AMD EPYC, Intel Xeon).", "melt, quench and vibrations of the glass with PET-MAD, 6 runs (114 atoms): 2,234 to 2,953 s each on 4 vCPUs (AMD EPYC).", "r²SCAN relaxation of the glass in our DFT code, 6 runs (114 atoms): 148 to 634 s each on 16 vCPUs (AMD EPYC, Intel Xeon).", "levels of the glass in our DFT code, once with HSE06 and twice with dielectric-dependent PBE0, 6 runs (114 atoms): 408 to 4,064 s each on 16 vCPUs (AMD EPYC, Intel Xeon).", "melt and quench of the film with PET-MAD, 16 runs (138 atoms): 2,166 to 3,931 s each on 4 vCPUs (AMD EPYC).", "relaxation of the sheet on the film with PET-MAD and D3, 16 runs (174 atoms): 243 to 944 s each on 4 vCPUs (AMD EPYC, Intel Xeon).", "r²SCAN+rVV10 relaxation of the stack in our DFT code, 16 runs (174 atoms): 64 to 378 s each on 16 vCPUs (AMD EPYC, Intel Xeon)."]}